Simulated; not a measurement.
{"formula": "MnS2", "space_group": "C2/m", "property": "refractive index and optical absorption", "method": {"name": "r²SCAN+rVV10 by independent particles, moved to HSE06's gap, without excitons, local fields, phonons or spin–orbit coupling", "program": "dft", "known_error": "We have no test on magnets, and in our tests on 54 other crystals with direct gaps over 1.2 eV, it missed the refractive index measured below the gap by 3% on average."}, "notes": ["HSE06 can hold up moments and open a false gap in a compound that is really a metal, as many with one d electron or a mixed valence are.", "The onsets share the error of HSE06's gap. In our tests on 44 magnetic insulators of 3d metals, HSE06 missed the measured gap, mostly an edge of absorption, by 0.7 eV on average, and was usually too wide.", "The remaining notes are on the crystal's structure and ground state.", "A non-collinear magnetic order, of which none was calculated, may be lower.", "Without a U, the gap in r²SCAN+rVV10 of a compound with moments on an open d shell can be several times too narrow.", "r²SCAN+rVV10 can choose the wrong magnetic order, or give one to a crystal that really has none."], "caution": "Some of these results are doubtful; see the notes after them.", "values": {"refractive_index_at_long_wavelengths": 3.57, "electronic_permittivity": 12.7, "refractive_index_at_589_nm": 3.85, "refractive_index_at_589_nm_by_polarisation": {"along b": 3.47, "perpendicular to the ab plane": 3.5, "along a": 4.59}, "birefringence_at_long_wavelengths": 0.923, "birefringence_at_589_nm": 1.12, "abbe_number": null, "onset_of_direct_absorption_at_1_per_μm_eV": 1.4, "onset_above_band_gap_eV": 0.7, "onset_of_direct_absorption_at_10_per_μm_eV": 1.68, "direct_absorption_at_589_nm_per_μm": 33, "efficiency_of_an_ideal_solar_cell_0.5_μm_thick_by_direct_absorption_percent": 12.7}, "measured": ["Measured on MnS2 (hauerite, pyrite type, Pa-3): electronic permittivity 6.139 (infrared spectrum).", "Measured on MnS2 (hauerite, Pa-3): refractive index 2.69 (at 671 nm).", "Measured on MnS2 (Pa-3): refractive index 2.634 (at 852 nm).", "Measured on MnS2 (hauerite, Pa-3): refractive index 2.58 (at 910 nm).", "Measured on MnS2 (hauerite, Pa-3): refractive index 2.69 (single crystal, at 671 nm, lithium light)."], "structure": {"cell": {"a": 5.745, "b": 3.342, "c": 6.083, "beta": 108.34}, "sites": [["Mn", "2a", 0, 0, 0], ["S", "4i", 0.2581, 0, 0.7709]], "relaxed_in": "r²SCAN+rVV10", "starting_structure": "a guess, made by putting other elements into another crystal's structure, and relaxing or resizing it with learned potentials"}, "ground_state": {"method": "r²SCAN+rVV10", "program": "dft", "energy_above_hull_meV_per_atom": 0, "magnetic_order": "antiferromagnetic"}, "notes_on_the_results": {"notes": ["Every transition is moved up by 0.68 eV, which makes the least direct gap 1.13 eV, as in HSE06. The band gap in HSE06 is 0.70 eV, and without phonons nothing is absorbed between the two.", "The transition across r²SCAN+rVV10's least direct gap is forbidden or nearly so: its Kane energy 2|p|²/m is under 0.01 eV. The first transition at that point whose mean Kane energy is 1 eV or more lies 1.61 eV higher.", "Some polarisation reaches 1 per μm at 1.37 eV, and at 1.69 eV all of them do, a spread of 0.31 eV. The first polarisation lies along a and the last nearly perpendicular to the ab plane, 85° apart.", "Up to 8 eV, the mean ε₂, smoothed by 0.1 eV, has peaks of 12 at 2.0 eV and 17 at 3.0 eV.", "Light of 589 nm lies above the direct gap, so the index there is the real part of a complex one, which we haven't tested and which can change fast with the wavelength. The mean index doesn't rise from 656 nm to 486, where it is 4.51 and 4.02, so it has no Abbe number.", "Sunlight (AM1.5G) offers 60.8 mA/cm² above the band gap of 0.70 eV, of which a film 500 nm thick on a mirror, with no reflection at its front, absorbs 34.1 by direct transitions. With only the radiative loss of a perfect absorber with that gap, a film's efficiency would be 12.7%. With so indirect a gap a real film also absorbs with a phonon's help, as silicon does, and could be far more efficient. That is as uncertain as the absorption near the edge.", "The shift exceeds the gap that it corrects, so the strength of the absorption near the edge is uncertain. Where that absorption is strong, the index is uncertain too, even at long wavelengths. In a magnet one shift for all transitions is crude, and those within an ion's own shell, which colour many such crystals, are missing. Its magnetic order, with its orbitals, has less symmetry than the given structure, and so adds to any difference between polarisations. Domains, or warmth, would average that part out. Local fields would lower the index and the absorption most for light polarised perpendicular to its layers. In our tests on four layered semiconductors, that index less the one within the layers was 0.2 to 0.6 too high, so a large birefringence may be half the real one, and a small one many times too small or of the wrong sign.", "The remaining notes are on the crystal's structure and ground state.", "The crystal's structure is within 0.1 Å of space group R-3m.", "In its magnetic order, a distortion shifts atoms by up to 0.02 Å, which is averaged out in the structure that is given."]}, "run_times": {"this_property": ["HSE06 single point with band energies, 2 runs (12 atoms, 30 k-points, bands at 7 k-points, spin-polarised): 24 to 39 s each on 16 vCPUs.", "PBEsol+U single point, 6 runs (12 atoms, 18 k-points, spin-polarised): 6 to 12 s each on 4 vCPUs (Intel Xeon), summing to 59 s.", "PBEsol+U search for the lowest filling of the orbitals (12 atoms, 18 k-points, spin-polarised, light settings): 17 s on 4 vCPUs (Intel Xeon).", "r²SCAN+rVV10 single point with independent-particle optics (12 atoms, 192 k-points, 118 bands, k·p interpolation between the k-points, spin-polarised): 92 s on 16 vCPUs (Intel Xeon).", "r²SCAN+rVV10 single point with independent-particle optics (12 atoms, 192 k-points, 1 k-point for the optics, 35 empty bands, spin-polarised): 20 s on 16 vCPUs (Intel Xeon).", "Together these used 52 vCPU-minutes."]}}